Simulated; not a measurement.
{"formula": "C6H12CaN4O9S2", "space_group": "P-1", "property": "effective masses", "method": {"name": "r²SCAN+rVV10 without spin–orbit coupling or phonons, as the bare bands' conductivity masses, averaged over each edge's carriers at 300 K", "program": "The DFT code and BoltzTraP2 26.3.1"}, "notes": ["A carrier's mass is the harmonic mean over directions.", "The distance to the next band is the least at one k-point, among the states within 0.1 eV of the edge.", "A density-of-states mass gives the effective density of states at 300 K, and can lie under the conductivity mass where a band isn't parabolic.", "Values are capped at 50 mₑ. A heavier mass is only rough, and the interpolation's noise can make it far too light.", "Coordinates of k are in the reciprocal axes of the conventional cell.", "The remaining notes are on the crystal's structure and ground state.", "The gap in r²SCAN+rVV10 is typically 20 to 30% too narrow, by our tests."], "caution": "Some of these results are doubtful; see the notes after them.", "values": {"electron_mass_mₑ": 6.3, "electron_masses_by_direction_mₑ": {"along a": 2.5, "along c": 15, "normal to the ac plane": "over 50"}, "electron_density_of_states_mass_mₑ": 6.4, "effective_density_of_conduction_states_at_300_K_per_cm3": 4e+20, "conduction_bottom_at": "zone-boundary point k = (0.5, 0, 0)", "distance_to_the_next_conduction_band_eV": 0.12, "hole_mass_mₑ": 24, "hole_masses_by_direction_mₑ": {"at 32° from a": 16, "at 11° from [10−1]": 20, "at 10° from the normal to the ac plane": "over 50"}, "hole_density_of_states_mass_mₑ": 9.2, "effective_density_of_valence_states_at_300_K_per_cm3": 7e+20, "valence_top_at": "zone-boundary point k = (0.5, 0, 0)", "distance_to_the_next_valence_band_eV": 0.01}, "structure": {"cell": {"a": 5.866, "b": 9.164, "c": 12.787, "alpha": 76.14, "beta": 89.77, "gamma": 79.45}, "sites": [["Ca", "2i", 0.189, 0.0572, 0.2004], ["C", "2i", 0.1292, 0.4473, 0.1277], ["C", "2i", 0.2053, 0.448, 0.6478], ["C", "2i", 0.2243, 0.5802, 0.1021], ["C", "2i", 0.2929, 0.5822, 0.6253], ["C", "2i", 0.4616, 0.5308, 0.1197], ["C", "2i", 0.4659, 0.4632, 0.3797], ["O", "2i", 0.0289, 0.8608, 0.3262], ["O", "2i", 0.0785, 0.2211, 0.4497], ["O", "2i", 0.0967, 0.8114, 0.9404], ["O", "2i", 0.1009, 0.7913, 0.719], ["O", "2i", 0.1655, 0.2386, 0.9131], ["O", "2i", 0.1902, 0.8588, 0.1113], ["O", "2i", 0.2906, 0.8675, 0.5528], ["O", "2i", 0.449, 0.975, 0.3545], ["O", "2i", 0.4538, 0.974, 0.8816], ["N", "2i", 0.2948, 0.324, 0.1592], ["N", "2i", 0.3885, 0.3344, 0.6554], ["N", "2i", 0.4095, 0.6147, 0.3614], ["N", "2i", 0.4946, 0.378, 0.1524], ["H", "2i", 0.0497, 0.5639, 0.8755], ["H", "2i", 0.0296, 0.136, 0.603], ["H", "2i", 0.0312, 0.4266, 0.6586], ["H", "2i", 0.1505, 0.7676, 0.3403], ["H", "2i", 0.3364, 0.3915, 0.3966], ["H", "2i", 0.3439, 0.9065, 0.9049], ["H", "2i", 0.3732, 0.9393, 0.4217], ["H", "2i", 0.3536, 0.6949, 0.8187], ["H", "2i", 0.39, 0.2201, 0.6651], ["H", "2i", 0.3815, 0.0693, 0.8989], ["H", "2i", 0.3988, 0.4055, 0.8877], ["H", "2i", 0.4465, 0.9633, 0.6256], ["S", "2i", 0.0735, 0.7666, 0.0587], ["S", "2i", 0.1376, 0.7674, 0.6093]], "relaxed_in": "r²SCAN+rVV10", "starting_structure": "a measured one from the Crystallography Open Database"}, "ground_state": {"method": "r²SCAN+rVV10", "program": "dft", "energy_above_hull_meV_per_atom": 192, "magnetic_order": "none"}, "notes_on_the_results": {"notes": ["Electrons, whose edge lies at the zone-boundary point k = (0.5, 0, 0): 2.46 mₑ along a, 14.9 along c and 4600 normal to the ac plane, with a harmonic mean of 6.33. Their density-of-states mass, with all bands and valleys, is 6.38 mₑ. At the edge's own wavevector, the next band lies 0.27 eV higher. Among the states within 0.1 eV of the edge, that vertical distance falls to about 0.12 eV.", "Holes, whose edge lies at the zone-boundary point k = (0.5, 0, 0): 15.9 mₑ at 32° from a, 20.1 at 11° from [10−1] and 79 at 10° from the normal to the ac plane, with a harmonic mean of 23.9. Their density-of-states mass, with all bands and valleys, is 9.21 mₑ. At the edge's own wavevector, the next band lies 0.15 eV lower. Among the states within 0.1 eV of the edge, that vertical distance falls to about 0.01 eV."], "on_the_method": {"known_error": "We have no test on bands as narrow as its electrons' and holes', whose masses depend strongly on the functional, and whose real carriers often hop as small polarons."}}, "run_times": {"this_property": ["r²SCAN+rVV10 single point with band energies, 4 runs (68 atoms, 24 k-points): from 29 s (bands at 53 k-points) to 87 s (bands at 320 k-points) on 16 vCPUs (AMD EPYC), summing to 4.4 min.", "BoltzTraP2, band interpolation and Boltzmann transport (68 atoms, 10 bands, 313 irreducible k-points): 3 s on 4 vCPUs (AMD EPYC).", "Together these used 70 vCPU-minutes."]}}